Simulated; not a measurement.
{"film": "amorphous Ga₂O₃", "defect": "one added H", "method": "Plane-wave PAW DFT in VASP 6.6.1, with the potentials In_d, Ga_d_GW, Zn, O and H, at 450 eV, in a periodic amorphous cell of about 72 metal atoms, made self-consistent at the one k-point (¼, ¼, ¼). Each run begins with a rough one in PBEsol, which in a charged cell gives a BRMIX warning, as it starts from neutral atoms. Every run is a single point at a structure that r²SCAN relaxed in our DFT code, in a cell that a learned potential had quenched. A defect's structure is a minimum from a search about one site. It needn't be the lowest there, nor its charge the stable one. The cell has one defect for about 100 O, and a uniform background cancels any charge. Its O are matched to the perfect film's by the least movement, which also names any vacant site, and a distance from the defect is from the nearest of that site and its H. r²SCAN and LAK are meta-GGAs, and HSE06 is a screened hybrid. A quadrupole coupling, as NMR sees it, is C_Q = eQV_zz/h, where V_zz is the largest principal value in size of the electric field gradient at the nucleus, with the atoms at rest and no spin. η is that tensor's asymmetry, from 0 to 1, and near 1 the sign of C_Q means little. Q is 2.85783 for ²H, −25.58 for ¹⁷O, 772 for ¹¹⁵In, 107 for ⁷¹Ga and 122 for ⁶⁷Zn, in mb (Pyykkö, Mol. Phys. 116, 1328, 2018), the last good to 8%. The cores are frozen, so their polarisation is left out. The atoms described are any H, any hydroxyl's O, the nearest metal to any H on metal and, where electrons are trapped, the nearby metal or pair of metals whose spheres gain most s electrons in r²SCAN. Beside an H, those must also match the metals that hold the electrons in our DFT code. If that leaves no O or no metal, the most changed one is added, which is that within 4 Å whose 1s level the defect moves most, up or down. In, Ga and Zn count as bonded to O within 2.65, 2.35 and 2.5 Å, and to H within 2.45, 2.2 and 2.25, and H to O within 1.3.", "film's_making": "The film is modelled by 8 cubic, periodic and stoichiometric cells of 180 atoms, with no surface and no hydrogen of their own. A learned potential cooled each from a melt, at 10 K/ps from 1,900 to 700 K, at no pressure. r²SCAN relaxed the cells to zero pressure, though a cube keeps a shear stress of about 1 GPa, and aged them: it put a vacancy (neutral, and +2) or a proton at each O, or a hydride beside each metal atom, relaxed, undid that and relaxed again, and kept any form that was over 0.04 eV lower with no O–O or metal–metal bond. A wider search can still find lower ones. A sputtered or ALD film isn't made so, and its structure may differ.", "known_errors": "Against PySCF's r²SCAN with all electrons in 11 small molecules, the gradients at In, Ga and Zn were on average 10 to 12% too small with the usual potentials, and 2 to 4% with semicore ones, which free the next s and p shells. With either they were about 4% too small at O, and 3% too large at H. In four cells of amorphous InGaZnO₄, semicore potentials raised In's by 10%, Ga's by 9% and Zn's by 4%. No value here is corrected for that. In five defects' cells with the usual potentials, a cutoff of 600 eV or four k-points moved an element's in r²SCAN by under 1% on average. No larger cell was tried, and no second code has repeated a film.", "lab_check": "Against seven measured couplings of Zn, Ga and O in crystalline oxides and hydroxides, r²SCAN's median miss was 20%, which misses our bar of 15%, LAK's 20% and HSE06's 18%. r²SCAN's were 20 to 26% too small at three Ga, 43% at the one Zn, and up to 17% too large at three O. With semicore potentials, which we tried afterwards, its median miss was 18%. We found none at In or H, or in a film.", "series": "Quadrupole couplings: added H atoms in amorphous Ga₂O₃", "cell": {"name": "cell 5, site 136", "atoms_with_no_defect": "Ga72 O108", "side_Å": 12.87, "film's_density_g/cm³": 5.26}, "charge": "+1", "hydrogen_is": "a hydroxyl", "atoms_within_4_Å_of_the_defect_or_described_below,_by_their_numbers_in_this_cell,_xyz_in_Å": "H 180: 0.00 0.00 0.00; O 103: 0.71 0.28 -0.59; Ga 33: 2.30 -0.66 -0.30; O 150: -2.19 1.10 0.72; Ga 60: -0.18 0.28 -2.63; O 136: -0.64 -1.51 -2.20; O 171: -1.67 1.10 -1.98; Ga 45: -2.96 0.48 -0.80; O 162: 2.53 -1.40 1.40; O 178: -0.24 -2.97 1.20; Ga 7: -1.44 2.83 0.70; Ga 15: 1.06 -2.26 2.15; O 73: 2.75 1.52 1.08; Ga 5: 1.82 2.86 0.16; O 145: 2.27 -2.07 -1.50; O 176: 0.30 3.37 1.00; O 122: 1.59 0.66 -3.17; Ga 36: 0.75 -2.69 -2.38; O 157: -3.29 -1.24 -1.11; O 92: 1.46 3.02 -1.60; O 110: 0.76 1.70 3.31; Ga 46: -0.33 0.40 3.79; O 134: -2.83 -2.00 1.65; O 156: 0.56 -1.28 3.60; O 146: 3.72 0.39 -1.02", "nuclei": [{"nucleus": "²H of atom 180", "is": "a hydroxyl's H", "neighbours_(and_how_many_O_each_metal_has)": "nearest O at 0.969 and 2.55 Å; its O has Ga at 1.87 Å (4 O), Ga at 2.22 Å (5 O)", "C_Q_MHz": {"r²SCAN": 0.293, "LAK": 0.294, "HSE06": 0.295}, "η": {"r²SCAN": 0.07, "LAK": 0.07, "HSE06": 0.07}}, {"nucleus": "¹⁷O of atom 103", "is": "a hydroxyl's O", "neighbours_(and_how_many_O_each_metal_has)": "Ga at 1.87 Å (4 O), Ga at 2.22 Å (5 O); H at 0.969 Å", "from_the_defect_Å": 0.97, "in_the_perfect_film": "Ga at 1.84 Å (4 O), Ga at 1.99 Å (4 O), Ga at 2.03 Å (5 O)", "moved_from_there_Å": 0.34, "in_the_perfect_film_in_r²SCAN": {"C_Q_MHz": 5.69, "η": 0.3}, "C_Q_MHz": {"r²SCAN": -6.72, "LAK": -6.9, "HSE06": 6.79}, "η": {"r²SCAN": 1.0, "LAK": 0.93, "HSE06": 0.99}}, {"nucleus": "⁷¹Ga of atom 33", "is": "the most changed metal within 4 Å", "neighbours": "O at 1.85, 1.87, 1.87 and 1.90 Å; nearest metal Ga at 2.97 Å", "from_the_defect_Å": 2.41, "in_the_perfect_film": "O at 1.84, 1.87, 1.89 and 1.93 Å; nearest metal Ga at 2.97 Å", "moved_from_there_Å": 0.09, "in_the_perfect_film_in_r²SCAN": {"C_Q_MHz": -16.1, "η": 0.71}, "C_Q_MHz": {"r²SCAN": 5.8, "LAK": 5.9, "HSE06": 6.0}, "η": {"r²SCAN": 0.35, "LAK": 0.35, "HSE06": 0.37}}], "other_atoms_within_4_Å": {"columns": "the atom (and its neighbours), its distance from the defect in Å, C_Q in MHz in the perfect film in r²SCAN, the same here in r²SCAN, LAK and HSE06, and η here in r²SCAN", "rows": ["O 150 (Ga3) 2.55 4.09 3.76 3.49 3.90 0.80", "Ga 60 (5 O) 2.65 -20.8 -20.2 -20.4 -21.0 0.24", "O 136 (Ga3) 2.75 6.21 6.14 5.77 6.32 0.14", "O 171 (Ga3) 2.82 6.39 6.26 5.90 6.44 0.55", "Ga 45 (4 O) 3.11 -22.3 -21.6 -21.5 -22.3 0.18", "O 162 (Ga3) 3.21 6.97 6.79 6.42 6.98 0.24", "O 178 (Ga2) 3.21 5.75 5.66 5.36 5.81 0.80", "Ga 7 (4 O) 3.25 26.0 25.3 25.3 25.9 0.34", "Ga 15 (4 O) 3.30 39.5 35.5 35.7 37.0 0.71", "O 73 (Ga3) 3.33 5.13 4.76 4.55 4.86 0.51", "Ga 5 (4 O) 3.39 21.9 17.9 18.0 18.3 0.58", "O 145 (Ga3) 3.42 5.33 5.21 4.89 5.39 0.36", "O 176 (Ga3) 3.53 6.40 6.43 6.11 6.55 0.25", "O 122 (Ga3) 3.61 6.26 6.22 5.89 6.39 0.06", "Ga 36 (4 O) 3.67 11.8 13.0 13.0 13.4 0.27", "O 157 (Ga3) 3.69 4.83 4.83 4.43 5.03 0.44", "O 92 (Ga3) 3.72 5.57 5.42 5.13 5.58 0.50", "O 110 (Ga2) 3.79 -6.25 -6.13 -5.70 -6.37 0.29", "Ga 46 (4 O) 3.83 -24.6 -24.2 -24.1 -25.4 0.70", "O 134 (Ga3) 3.83 -5.70 -5.59 -5.31 -5.74 0.74", "O 156 (Ga3) 3.86 5.98 5.89 5.58 6.03 0.60", "O 146 (Ga3) 3.87 4.49 4.51 4.27 4.66 0.71"]}, "run_times": ["r²SCAN ground state, with core levels and field gradients, in VASP, 2 runs (180 to 181 atoms): 530 to 764 s each on 16 vCPUs (AMD EPYC, Intel Xeon).", "LAK ground state, with core levels and field gradients, in VASP (181 atoms): 805 s on 16 vCPUs (AMD EPYC).", "HSE06 ground state, with core levels and field gradients, in VASP (181 atoms): 3,841 s on 16 vCPUs (AMD EPYC)."]}